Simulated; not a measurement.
{"formula": "Tl2Ni(CN)4", "space_group": "P2_1/c", "property": "elastic stiffness", "method": {"name": "r²SCAN, from the stresses under strains of about 1% with the atoms relaxed, at 0 K", "program": "dft", "known_error": "In our tests of r²SCAN on semiconductors and insulators without moments, the bulk modulus was typically 6% from the measured one (167 crystals), and the shear modulus 4%, mostly too high (57)."}, "notes": ["The constants are the independent ones, in Voigt's notation, with x along a and y in the plane of a and b.", "The first three moduli are a polycrystal's, as Hill's means of Reuss's and Voigt's bounds, and they give the sound speeds and the Debye temperature. The hydrostatic bulk modulus is a single crystal's, in the limit of zero pressure. The minimum conductivity is Cahill's estimate of what vibrations alone would carry in the same solid fully disordered, at high temperature, and isn't the crystal's.", "An elastically stable crystal can still have unstable vibrations.", "The values leave out spin–orbit coupling.", "The remaining notes are on the crystal's structure and ground state.", "The gap in r²SCAN is typically 20 to 30% too narrow, by our tests.", "With spin–orbit coupling a gap in r²SCAN is usually too narrow, so it needn't be nearer the real one than the gap without."], "caution": "Some of these results are doubtful; see the notes after them.", "values": {"bulk_modulus_GPa": 19.7, "shear_modulus_GPa": 7.5, "young_modulus_GPa": 20.0, "poisson_ratio": 0.33, "elastically_stable": true, "elastic_constants_GPa": {"C11": 27.6, "C12": 13.0, "C13": 18.6, "C22": 27.8, "C23": 8.9, "C33": 53.2, "C44": 5.4, "C55": 10.2, "C66": 5.2, "C15": -6.6, "C25": 1.2, "C35": -5.4, "C46": -1.4}, "density_g_per_cm3": 4.74, "hydrostatic_bulk_modulus_GPa": 18.4, "bulk_modulus_bounds_GPa": [18.4, 21.1], "shear_modulus_bounds_GPa": [6.3, 8.7], "universal_anisotropy_index": 2.1, "bulk_over_shear_modulus": 2.63, "young_moduli_along_x_y_z_GPa": [14.2, 19.5, 40.5], "linear_compressibilities_along_x_y_z_per_TPa": [25.2, 20.7, 8.38], "longitudinal_sound_speed_km_per_s": 2.5, "transverse_sound_speed_km_per_s": 1.26, "mean_sound_speed_km_per_s": 1.41, "debye_temperature_K": 160, "minimum_lattice_thermal_conductivity_W_per_m_K": 0.4}, "structure": {"cell": {"a": 6.222, "b": 7.143, "c": 9.762, "beta": 112.58}, "sites": [["Tl", "4e", 0.3046, 0.157, 0.5793], ["Ni", "2a", 0, 0, 0], ["C", "4e", 0.0041, 0.4998, 0.6896], ["C", "4e", 0.2521, 0.6586, 0.5605], ["N", "4e", 0.0077, 0.0005, 0.3097], ["N", "4e", 0.4102, 0.739, 0.1003]], "relaxed_in": "r²SCAN", "starting_structure": "a measured one from the Crystallography Open Database"}, "ground_state": {"method": "r²SCAN", "program": "dft", "energy_above_hull_meV_per_atom": 211, "magnetic_order": "none"}, "notes_on_the_results": {"notes": ["The crystal is so anisotropic that its polycrystal's shear modulus, and what follows from that, is only a rough guide."]}, "run_times": {"this_property": ["r²SCAN relaxation in a fixed cell for the elastic constants, 9 runs (22 atoms, 54 k-points): from 9 s (1 step) to 26 s (4 steps) on 16 vCPUs (AMD EPYC), summing to 2.7 min."]}}